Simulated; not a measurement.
{"formula": "Sc4CBiSb", "space_group": "Cmcm", "property": "Bader charges", "method": {"name": "r²SCAN, with Bader's analysis of the density", "program": "our DFT code", "known_error": "In our tests on over 100 crystals, our DFT code's and VASP's mean charges of an element differed by 0.01 e in the median, and by about 0.3 e at most, in perchlorates, where our DFT code's match a calculation with all the electrons."}, "notes": ["A Bader charge is not an oxidation state: in a salt it's usually smaller, and in an alloy it also counts how the atoms share the space.", "Our own script averages the atoms' charges, and gives any maximum of the density on a bond between two like atoms of a non-metal or metalloid to those atoms.", "Electrons between the atoms, as in an electride, count as an atom's unless the density has a maximum there.", "The values leave out spin–orbit coupling."], "caution": "The crystal's structure or ground state is in some doubt; see the notes after the results.", "structure": {"cell": {"a": 6.325, "b": 14.975, "c": 6.326}, "sites": [["Sc", "4c", 0, 0.0966, 0.25], ["Sc", "4c", 0, 0.4001, 0.25], ["Sc", "8d", 0.25, 0.25, 0], ["C", "4c", 0, 0.2489, 0.25], ["Bi", "4c", 0, 0.6023, 0.25], ["Sb", "4c", 0, 0.8938, 0.25]], "relaxed_in": "r²SCAN", "starting_structure": "a calculated one from the Alexandria database"}, "values": {"mean_charges_e": {"Sc": 1.51, "C": -2.32, "Bi": -1.8, "Sb": -1.92}, "mean_basin_volumes_Å3": {"Sc": 12.1, "C": 16.8, "Bi": 42.5, "Sb": 42.1}}, "ground_state": {"method": "r²SCAN", "program": "our DFT code", "energy_above_hull_meV_per_atom": 2, "magnetic_order": "ferromagnetic", "kind_of_order_is_decided_in_this_method": false}, "notes_on_the_results": {"notes": ["The remaining notes are on the crystal's structure and ground state.", "The magnetic order is undecided, since the lowest states are too close to rank with confidence. DFT often gives a metal weak moments that the real one lacks, so this one's may not be real."]}, "run_times": {"this_property": ["Our DFT code, r²SCAN single point with Bader charges (14 atoms, 288 k-points, spin-polarised): 48 s on 16 vCPUs (AMD EPYC)."]}}